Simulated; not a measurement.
{"formula": "Co4NiIr3", "space_group": "C2/m", "property": "Bader charges", "method": {"name": "r²SCAN, with Bader's analysis of the density", "program": "our DFT code", "known_error": "In our tests on over 100 crystals, our DFT code's and VASP's mean charges of an element differed by 0.01 e in the median, and by about 0.3 e at most, in perchlorates, where our DFT code's match a calculation with all the electrons."}, "notes": ["Sites are numbered by element in the order of the structure's list, and are given only where an element's atoms differ by 0.05 e or more.", "A Bader charge is not an oxidation state: in a salt it's usually smaller, and in an alloy it also counts how the atoms share the space.", "Our own script averages the atoms' charges, and gives any maximum of the density on a bond between two like atoms of a non-metal or metalloid to those atoms.", "Electrons between the atoms, as in an electride, count as an atom's unless the density has a maximum there.", "The values leave out spin–orbit coupling.", "The remaining notes are on the crystal's structure and ground state.", "r²SCAN puts the magnetic metals Cr, Fe and Co too low in energy beside many of their compounds, so one that has been made can seem unstable, most of all where that element is among its competing phases.", "The magnetic orders were compared without spin–orbit coupling, which is strong on Ir, and can change which is lowest.", "r²SCAN can give a metal moments that are too large, or that the real one lacks, and can choose the wrong order."], "structure": {"cell": {"a": 8.146, "b": 3.709, "c": 7.379, "beta": 116.89}, "sites": [["Co", "4i", 0.2484, 0, 0.3701], ["Co", "4i", 0.2505, 0, 0.8775], ["Ni", "2a", 0, 0, 0], ["Ir", "2c", 0, 0, 0.5], ["Ir", "4i", 0.4996, 0, 0.2398]], "relaxed_in": "r²SCAN", "starting_structure": "a calculated one from the Alexandria database"}, "values": {"mean_charges_e": {"Co": 0.43, "Ni": 0.05, "Ir": -0.59}, "charges_of_unlike_sites_e": {"Co1": 0.46, "Co2": 0.4, "Ir1": -0.5, "Ir2": -0.64}, "mean_basin_volumes_Å3": {"Co": 9.9, "Ni": 10.6, "Ir": 16.4}}, "ground_state": {"method": "r²SCAN", "program": "our DFT code", "energy_above_hull_meV_per_atom": 67, "magnetic_order": "ferromagnetic"}, "run_times": {"this_property": ["Our DFT code, r²SCAN single point with Bader charges (8 atoms, 960 k-points, spin-polarised): 83 s on 16 vCPUs (AMD EPYC)."]}}